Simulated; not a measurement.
{"formula": "Zr6Ti12O", "space_group": "R-3m", "property": "electric field gradients and quadrupole couplings", "method": {"name": "r²SCAN", "program": "dft", "known_error": "In our tests on 74 crystals, 83 quadrupole couplings of various elements lay typically 10% from the measured ones, and within 25% four times in five, though small ones can be far off."}, "notes": ["The gradients are for atoms at rest. Vzz is the tensor's principal value of largest size. A coupling is the size of eQVzz/h, for the isotope's tabulated quadrupole moment Q (Stone, IAEA, INDC(NDS)-0833, 2021). A site's number counts its element's sites in the structure's order."], "caution": "Some of these results are doubtful; see the notes after them.", "structure": {"cell": {"a": 9.167, "c": 14.499}, "sites": [["Zr", "18h", 0.1135, 0.8865, 0.7475], ["Ti", "18h", 0.1074, 0.8926, 0.0832], ["Ti", "18h", 0.1105, 0.8895, 0.4228], ["O", "3a", 0, 0, 0]], "relaxed_in": "r²SCAN", "starting_structure": "a calculated one from the Alexandria database"}, "values": {"sites": {"Zr": {"Vzz_1e21_V_per_m2": 5.08, "asymmetry": 0.18, "isotope": "91Zr", "quadrupole_coupling_size_MHz": 21.6, "highest_NQR_line_MHz": 6.44}, "Ti1": {"Vzz_1e21_V_per_m2": -2.34, "asymmetry": 0.87, "Vzz_axis": "at 14° to its shortest bond (to O)", "isotope": "49Ti", "quadrupole_coupling_size_MHz": 13.9, "highest_NQR_line_MHz": 2.75}, "Ti2": {"Vzz_1e21_V_per_m2": 2.03, "asymmetry": 0.25, "Vzz_axis": "along c", "isotope": "49Ti", "quadrupole_coupling_size_MHz": 12.1, "highest_NQR_line_MHz": 2.58}, "O": {"Vzz_1e21_V_per_m2": -0.06, "asymmetry": 0.0, "isotope": "17O", "quadrupole_coupling_size_MHz": 0.037, "highest_NQR_line_MHz": 0.011}}}, "ground_state": {"method": "r²SCAN", "program": "dft", "energy_above_hull_meV_per_atom": 70, "magnetic_order": "none"}, "notes_on_the_results": {"notes": ["At Zr and O, a coarser mesh of k-points may change the gradient by up to a quarter, or by 0.04 × 10²¹ V/m² where it is small.", "Where the asymmetry is near 1, Vzz's sign and axis say little."]}, "run_times": {"this_property": ["r²SCAN single point with electric field gradients, 2 runs (19 atoms): 13 s (7×7×7 k-mesh) and 25 s (9×9×9 k-mesh) on 16 vCPUs (AMD EPYC)."]}}